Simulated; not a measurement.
{"formula": "Sr3Ga2SbO9", "space_group": "P-3m1", "property": "magnetic ground state among collinear orders", "method": {"name": "r²SCAN", "program": "dft", "known_error": "On oxides and halides that come out as metals without a U in our tests, it told rightly whether a magnet has a net moment or is an antiferromagnet in 25 of 44, and gave moments to 32 of 38 that have no magnetic order. Its competing phases and elements may have used any of our builds. Put on one zero, their energies agreed within 0.13 meV per atom in nine of ten, but about one magnetic run in fifty ended in another state."}, "notes": ["The moments are spins alone, and a site's is that within a sphere whose radius is about 0.4 of its atom's shortest bond.", "A label such as O1 counts that element's sites, in the structure's order.", "The values with spin–orbit coupling rest on a further run, with no atom moved and the spins started along c. All the others leave it out.", "r²SCAN can give a metal moments that are too large, or that the real one lacks, and can choose the wrong order."], "caution": "Some of these results are doubtful; see the notes after them.", "values": {"magnetic_order": "antiferromagnetic", "kind_of_order_is_decided_in_this_method": false, "net_moment_μB_per_formula_unit": 0.0, "site_moments_μB": {"O1": [0.24, -0.24]}, "with_spin_orbit": {"sizes_of_spin_moments_μB": {"O": {"from": 0.02, "to": 0.24}}}, "without_it_on_the_same_k_points": {"sizes_of_spin_moments_μB": {"O": {"from": 0.02, "to": 0.24}}}, "list_of_orders": [{"order": "parallel spins", "energy_meV_per_magnetic_atom": 0}, {"order": "the ground state's order (spins opposed in none of the O1–O1 pairs at 4.80 Å and all at 6.85 Å)", "energy_meV_per_magnetic_atom": 2.6}, {"order": "spins opposed in all of the O1–O1 pairs at 4.80 Å and all at 6.85 Å (0.2 μB on only 2/3 of the O)", "energy_meV_per_magnetic_atom": 15.6}, {"order": "spins opposed in all of the O1–O1 pairs at 4.80 Å and none at 6.85 Å (0.2 μB on only 2/3 of the O)", "energy_meV_per_magnetic_atom": 15.7}]}, "structure": {"cell": {"a": 5.54, "c": 6.849}, "sites": [["Sr", "1a", 0, 0, 0], ["Sr", "2d", "1/3", "2/3", 0.3247], ["Ga", "2d", "1/3", "2/3", 0.8352], ["Sb", "1b", 0, 0, 0.5], ["O", "3e", 0.5, 0, 0], ["O", "6i", 0.1665, 0.8335, 0.6665]], "relaxed_in": "r²SCAN", "starting_structure": "a calculated one from the Alexandria database"}, "ground_state": {"method": "r²SCAN", "program": "dft", "energy_above_hull_meV_per_atom": 59}, "notes_on_the_results": {"notes": ["By their coarse meshes of k-points, the list's energies can be several meV off.", "The magnetic order is undecided, since the lowest states are too close to rank with confidence. One of them has a net moment of 1.0 μB per formula unit, and the values are for another. Spins are parallel out to 5.54 Å, and opposed in all of the O1–O1 pairs at 6.85 Å and in none at 7.33 Å. The spins form alternating (001) layers, 6.8 Å apart.", "This is the lowest state found from eight collinear starts. The list's distances and energies, per magnetic atom, are from rougher runs with fewer k-points, on the structure relaxed from parallel spins. With the full k-points, and relaxed only where that promised a gain, this state lies 0.8 meV per magnetic atom below parallel spins. Relaxing this order promised next to no gain, so its structure is the one to which the parallel start relaxed. The list leaves out the state without moments, which lies at +21. The atoms that count as magnetic here are 1/3 of the O.", "The ground state's Fermi level lies about 0.2 eV below a gap of about 2.4 eV, with 2 holes between them for every 30 atoms. The crystal's carriers and moments are those of holes in its anions' p bands. A functional without exact exchange spreads such holes too far, and so can a hybrid on the same symmetric structure. A real crystal would probably trap them, on single anions or in bonds between two, and not be a magnetic metal."]}}